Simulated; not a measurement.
{"material": "amorphous SiO₂/largely crystalline HfO₂ with an oxide layer of 75% Li and 25% Eu", "family": "dipole layers between amorphous silica and largely crystalline hafnia", "design": {"dopant": "Li", "codopant": "Eu", "share": 25}, "added_cations_1e14_per_cm2": {"Eu": 1.81, "Li": 5.44}, "method": "Learned potentials made this structure. NEP89 quenched the two films, and PET-MAD relaxed them, and then, with every mass set to 25 u, melted the middle of the stack at 5000 K, held it at 3200 K for 4.5 ps, cooled it to 1400 K in 9 ps and then to 100 K, and relaxed it. r²SCAN in VASP at 420 eV (PAW, Γ point, dipole correction) then relaxed it for up to 12 steps, towards 0.12 eV/Å. Atoms tagged 0 stayed where the potentials put them, and those tagged 2 moved as one body. A threshold shift is the vacuum step of a blank, which is the same stack with a layer of HfO₂, less this stack's. The learned potential is poor for open 4f shells, so it melted Y in place of Eu, and only the DFT relaxation tells the two apart. There Eu is trivalent, with its 4f electrons held in the core, so their levels are left out of the gap. Our DFT code has no PAW file of Eu, Gd or Yb with 4f in the core, so VASP calculated these cells. The undoped ones are our DFT code's.", "check_against_measurements": "This method missed its check: for six elements, differences between mean shifts were 0.32 V off, where 0.25 was allowed and predicting no change gives 0.44. That supports a large change's direction, and not its size. The other quantities are unchecked. No measured shift was compared for Eu. No measured shift was compared for Li.", "limits": "There is no silicon channel, gate metal or fixed charge, and the layer was put at the interface by hand. The potentials have no explicit long-range electrostatics. PET-MAD's energies favour large dipoles more than r²SCAN's do, so it probably exaggerates differences between layers. The slab's free faces can set its gap. The melt's height is fixed by an assumed volume for each oxide, which the added thickness mostly repeats.", "note": "This is one small glass. Its step scatters from glass to glass by 0.6 to 1.2 V, depending on the layer, so only the mean of many is a prediction. A state's shares are of its weight inside VASP's PAW spheres, and another division would give other shares.", "zero_of_the_shifts": "The blank only adds HfO₂ to HfO₂, which should shift nothing, yet its vacuum step lies 0.26 ± 0.05 V from that of the stack with no layer, for an unknown cause. So the zero of these shifts is unsure by about that much, and those from the blank were mostly more negative than the measured ones.", "threshold_shift_of_all_cells_V": {"mean": -0.708, "standard_error": 0.075, "cells": 128, "mean_from_the_stack_with_no_layer": -0.443}, "r2SCAN": {"vacuum_step_hafnia_less_silica_eV": -0.633, "slab_gap_eV": 4.434, "highest_filled_state_shares": {"O": 0.95, "Si": 0.0, "Hf": 0.05, "Li": 0.0, "Eu": 0.0}, "lowest_empty_state_shares": {"O": 0.23, "Si": 0.04, "Hf": 0.61, "Li": 0.02, "Eu": 0.1}, "threshold_shift_V": -0.422, "largest_force_left_eV_per_angstrom": 0.095, "dopants": {"Eu": {"effective_coordination_number": 4.79, "oxygen_bond_angstrom": 2.256, "share_of_its_oxygens_on_Si": 0.64, "share_of_its_oxygens_on_Hf": 0.55}, "Li": {"effective_coordination_number": 2.97, "oxygen_bond_angstrom": 1.954, "share_of_its_oxygens_on_Si": 0.47, "share_of_its_oxygens_on_Hf": 0.71}}, "Si_O_Si_bridges": 43, "oxygens_on_one_Si": 10, "O_O_bonds": 0}, "structure_from_the_learned_potentials": {"cell_angstrom": [10.5, 10.5, 28.0], "elements": "O Si O O O Si Si Si Si O O Si O O Si O O Si O O O Si O O O O O Si Si Si O O O O O Si O Si O Si O O O Si Si O O O Si Si O O Si O Si O O O O O O Si O O Si O O O O O O Si Hf O O Hf O Hf O Hf O O Hf O Hf O O O O O Hf Hf Hf O O Hf O O O Hf O Hf O Hf O O O O Hf Hf Hf Hf O Hf O O O Hf O O O O O Hf O Hf O O O O Hf O O O O Hf O O O O O Hf O O Li Eu O O O Li Eu O O Li Li O Li Li", "tags": "00010110100001111010110111100011010001011100000110011110100001100101011122221121112222111111222122112222111122111222211221212211111221112122221111111111111111", "positions_angstrom": [[9.705, 2.914, 5.411], [5.353, 4.503, 6.822], [2.316, 9.972, 5.936], [5.997, 3.646, 10.714], [0.91, 6.389, 7.752], [8.219, 4.111, 13.898], [5.88, 10.422, 11.739], [0.956, 6.766, 6.152], [1.465, 5.638, 11.671], [6.154, 0.969, 8.017], [7.594, 1.298, 5.849], [10.492, 2.656, 8.561], [0.578, 3.699, 7.466], [8.201, 8.387, 10.439], [4.786, 2.592, 11.024], [1.769, 7.7, 9.726], [1.553, 9.976, 10.668], [9.18, 1.547, 6.188], [5.347, 10.084, 10.209], [6.654, 5.392, 6.443], [7.158, 2.946, 14.29], [1.903, 8.424, 11.135], [1.204, 1.643, 8.939], [10.292, 1.419, 13.055], [8.365, 4.135, 12.224], [5.27, 1.444, 12.071], [7.731, 5.508, 14.571], [7.882, 5.614, 7.448], [3.874, 9.891, 6.472], [2.011, 6.292, 8.937], [0.309, 4.546, 11.909], [6.528, 6.22, 10.174], [5.508, 2.968, 6.305], [3.494, 3.355, 11.606], [10.183, 0.298, 5.838], [0.75, 9.684, 6.401], [4.953, 0.424, 5.77], [7.959, 6.953, 9.779], [9.308, 1.839, 7.786], [3.145, 3.844, 13.126], [9.69, 0.049, 10.029], [4.442, 3.798, 14.018], [0.666, 5.363, 5.329], [6.073, 1.426, 6.452], [3.725, 6.947, 6.635], [9.153, 5.271, 6.603], [5.13, 4.514, 8.443], [1.987, 5.234, 10.148], [9.417, 4.472, 11.041], [10.303, 4.247, 6.145], [4.221, 5.457, 6.177], [9.844, 3.344, 9.917], [0.708, 0.074, 9.394], [9.511, 9.408, 12.51], [6.29, 4.716, 9.556], [3.804, 10.355, 8.037], [7.492, 0.189, 11.541], [2.442, 7.147, 5.699], [4.506, 8.368, 6.398], [0.769, 9.697, 8.035], [0.193, 8.203, 5.935], [8.741, 9.773, 11.105], [5.509, 9.431, 12.896], [7.91, 7.113, 8.099], [4.909, 0.551, 8.986], [0.907, 7.162, 11.928], [7.689, 4.542, 8.669], [4.309, 1.901, 9.644], [3.37, 6.848, 8.231], [3.026, 8.382, 12.227], [9.132, 5.931, 10.355], [10.306, 10.403, 13.556], [1.062, 6.675, 22.232], [1.054, 2.673, 20.664], [1.062, 5.198, 20.848], [4.56, 1.421, 22.244], [8.019, 9.114, 16.847], [2.759, 0.09, 17.517], [2.812, 5.524, 22.664], [1.225, 2.87, 18.501], [5.394, 3.869, 16.709], [3.476, 8.213, 15.004], [6.31, 4.084, 21.138], [6.312, 0.273, 22.671], [1.059, 1.418, 22.244], [8.058, 10.451, 20.85], [8.21, 4.028, 16.967], [2.858, 4.026, 18.97], [2.639, 9.332, 19.049], [2.002, 2.882, 13.668], [5.334, 2.527, 15.256], [4.515, 2.844, 18.436], [8.061, 6.674, 22.235], [4.557, 7.922, 20.657], [1.06, 10.453, 20.843], [9.98, 5.255, 16.511], [2.809, 2.715, 22.619], [8.056, 2.674, 20.659], [1.237, 9.773, 13.891], [9.832, 10.129, 17.081], [6.313, 7.964, 22.612], [8.06, 1.422, 22.243], [4.561, 10.449, 20.856], [2.81, 4.082, 21.143], [9.838, 3.495, 19.037], [6.265, 3.986, 19.078], [8.532, 1.049, 17.709], [4.613, 9.66, 17.107], [6.31, 9.336, 21.14], [9.809, 9.339, 21.129], [6.524, 10.49, 17.321], [6.698, 5.476, 16.461], [6.123, 1.569, 18.441], [4.561, 6.669, 22.239], [2.804, 7.967, 22.61], [9.803, 2.718, 22.621], [8.056, 7.924, 20.65], [1.309, 7.748, 18.493], [0.022, 6.623, 15.181], [9.811, 5.529, 22.662], [4.56, 5.198, 20.849], [3.884, 1.772, 16.574], [9.811, 7.969, 22.6], [4.401, 7.702, 16.669], [4.557, 2.67, 20.659], [2.809, 9.335, 21.135], [0.208, 6.186, 18.114], [9.653, 3.843, 14.636], [8.364, 6.571, 16.963], [6.555, 9.25, 19.006], [7.861, 7.837, 18.493], [9.812, 0.274, 22.66], [6.311, 5.522, 22.663], [9.771, 8.928, 18.837], [2.853, 1.522, 18.857], [7.933, 2.83, 18.532], [2.806, 0.272, 22.663], [6.015, 6.802, 17.964], [8.06, 5.201, 20.847], [1.063, 7.923, 20.646], [6.307, 2.715, 22.614], [9.808, 4.086, 21.143], [5.556, 6.702, 15.386], [1.18, 9.106, 16.928], [8.664, 7.174, 15.021], [1.629, 7.668, 14.162], [9.576, 0.105, 15.06], [6.328, 0.79, 15.507], [2.552, 5.39, 12.867], [5.104, 7.744, 13.755], [0.536, 2.305, 15.091], [0.859, 1.166, 17.2], [3.052, 6.91, 17.866], [3.685, 9.596, 13.451], [7.81, 1.114, 14.406], [0.915, 3.794, 16.723], [4.519, 6.518, 19.276], [0.881, 2.522, 12.115]]}, "structure_after_r2SCAN": {"cell_angstrom": [10.5, 10.5, 28.0], "elements": "O Si O O O Si Si Si Si O O Si O O Si O O Si O O O Si O O O O O Si Si Si O O O O O Si O Si O Si O O O Si Si O O O Si Si O O Si O Si O O O O O O Si O O Si O O O O O O Si Hf O O Hf O Hf O Hf O O Hf O Hf O O O O O Hf Hf Hf O O Hf O O O Hf O Hf O Hf O O O O Hf Hf Hf Hf O Hf O O O Hf O O O O O Hf O Hf O O O O Hf O O O O Hf O O O O O Hf O O Li Eu O O O Li Eu O O Li Li O Li Li", "tags": "00010110100001111010110111100011010001011100000110011110100001100101011122221121112222111111222122112222111122111222211221212211111221112122221111111111111111", "positions_angstrom": [[9.705, 2.914, 5.411], [5.353, 4.503, 6.822], [2.316, 9.972, 5.936], [6.086, 3.591, 10.669], [0.91, 6.389, 7.752], [8.386, 4.237, 13.791], [5.964, 10.467, 11.693], [0.956, 6.766, 6.152], [1.54, 5.727, 11.679], [6.154, 0.969, 8.017], [7.594, 1.298, 5.849], [10.492, 2.656, 8.561], [0.578, 3.699, 7.466], [8.179, 8.425, 10.439], [4.829, 2.608, 10.98], [1.741, 7.717, 9.695], [1.636, 10.001, 10.625], [9.18, 1.547, 6.188], [5.384, 10.098, 10.194], [6.654, 5.392, 6.443], [7.38, 3.019, 14.142], [2.003, 8.453, 11.088], [1.204, 1.643, 8.939], [10.465, 1.508, 12.797], [8.427, 4.268, 12.125], [5.282, 1.462, 12.056], [7.865, 5.616, 14.457], [7.882, 5.614, 7.448], [3.874, 9.891, 6.472], [2.011, 6.292, 8.937], [0.385, 4.632, 11.875], [6.571, 6.212, 10.19], [5.508, 2.968, 6.305], [3.592, 3.483, 11.498], [10.183, 0.298, 5.838], [0.75, 9.684, 6.401], [4.953, 0.424, 5.77], [7.982, 6.985, 9.773], [9.308, 1.839, 7.786], [3.322, 3.961, 13.039], [9.729, 0.046, 9.977], [4.676, 3.943, 13.844], [0.666, 5.363, 5.329], [6.073, 1.426, 6.452], [3.725, 6.947, 6.635], [9.153, 5.271, 6.603], [5.13, 4.514, 8.443], [2.049, 5.268, 10.16], [9.511, 4.557, 10.982], [10.303, 4.247, 6.145], [4.221, 5.457, 6.177], [9.897, 3.395, 9.89], [0.75, 0.079, 9.384], [9.562, 9.492, 12.448], [6.307, 4.718, 9.556], [3.804, 10.355, 8.037], [7.553, 0.299, 11.445], [2.442, 7.147, 5.699], [4.506, 8.368, 6.398], [0.769, 9.697, 8.035], [0.193, 8.203, 5.935], [8.768, 9.815, 11.056], [5.69, 9.448, 12.843], [7.91, 7.113, 8.099], [4.909, 0.551, 8.986], [1.006, 7.255, 11.942], [7.689, 4.542, 8.669], [4.3, 1.897, 9.631], [3.37, 6.848, 8.231], [3.227, 8.373, 12.067], [9.219, 6.003, 10.269], [10.495, 10.509, 13.347], [1.415, 6.843, 21.972], [1.407, 2.841, 20.403], [1.415, 5.366, 20.588], [4.913, 1.589, 21.984], [8.35, 9.229, 16.628], [3.086, 0.239, 17.264], [3.165, 5.692, 22.404], [1.567, 3.003, 18.274], [5.664, 3.928, 16.476], [3.779, 8.445, 14.893], [6.663, 4.252, 20.878], [6.665, 0.44, 22.41], [1.412, 1.586, 21.983], [8.411, 10.619, 20.589], [8.477, 4.135, 16.753], [3.204, 4.163, 18.722], [2.937, 9.487, 18.788], [2.23, 2.934, 13.555], [5.562, 2.596, 15.019], [4.841, 2.975, 18.199], [8.414, 6.842, 21.974], [4.91, 8.089, 20.396], [1.413, 10.621, 20.582], [10.221, 5.357, 16.428], [3.162, 2.882, 22.358], [8.408, 2.842, 20.398], [1.43, 9.857, 13.602], [10.142, 10.256, 16.886], [6.666, 8.132, 22.351], [8.413, 1.59, 21.982], [4.914, 10.617, 20.595], [3.163, 4.25, 20.882], [10.17, 3.662, 18.774], [6.608, 4.159, 18.808], [8.847, 1.192, 17.459], [4.958, 9.825, 16.959], [6.663, 9.504, 20.879], [10.162, 9.506, 20.868], [6.863, 10.633, 17.096], [6.917, 5.577, 16.365], [6.45, 1.726, 18.187], [4.914, 6.837, 21.979], [3.157, 8.135, 22.349], [10.156, 2.886, 22.36], [8.409, 8.092, 20.389], [1.603, 7.918, 18.262], [0.176, 6.7, 15.074], [10.164, 5.697, 22.402], [4.913, 5.366, 20.588], [4.121, 1.858, 16.288], [10.164, 8.137, 22.339], [4.709, 7.87, 16.529], [4.91, 2.838, 20.399], [3.162, 9.503, 20.874], [0.467, 6.378, 17.958], [9.851, 4.006, 14.466], [8.598, 6.65, 16.829], [6.912, 9.424, 18.782], [8.18, 7.988, 18.278], [10.165, 0.442, 22.4], [6.664, 5.69, 22.402], [10.113, 9.104, 18.62], [3.218, 1.662, 18.604], [8.254, 2.948, 18.304], [3.159, 0.44, 22.403], [6.294, 6.998, 17.798], [8.413, 5.369, 20.586], [1.416, 8.091, 20.385], [6.66, 2.883, 22.353], [10.162, 4.254, 20.883], [5.738, 6.751, 15.273], [1.465, 9.206, 16.628], [8.842, 7.256, 14.868], [1.854, 7.784, 14.191], [9.861, 0.256, 14.884], [6.584, 0.874, 15.29], [2.661, 5.479, 12.842], [5.307, 7.767, 13.64], [0.695, 2.395, 14.941], [1.151, 1.276, 17.064], [3.315, 7.054, 17.637], [3.856, 9.633, 13.308], [8.026, 1.195, 14.146], [1.204, 3.94, 16.534], [4.82, 6.656, 19.062], [1.136, 2.609, 11.938]]}, "run_times": ["melt and quench of 2 cells with the learned potential PET-MAD, 64 runs (158 atoms): 2,385 to 8,023 s each on 4 vCPUs (AMD EPYC, Intel Xeon).", "r²SCAN relaxation in VASP, 128 runs (158 atoms): 841 to 3,343 s each on 16 vCPUs (AMD EPYC, Intel Xeon).", "HSE06 single point in VASP, 4 runs (158 atoms): 1,158 to 1,667 s each on 16 vCPUs (AMD EPYC, Intel Xeon)."]}